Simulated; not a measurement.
{"formula": "CuAg3", "space_group": "C2/m", "property": "optical response and colour of a metal", "method": {"name": "r²SCAN", "program": "dft", "known_error": "In our tests on 21 metals, its reflectance near 633 nm missed the measured one by 4 percentage points in the median, but by 19 to 28 in copper, TiN and AuAl₂, and in an earlier test by 38 in VN."}, "notes": ["The spectrum is that of independent particles, without local fields or spin–orbit coupling. The free electrons' damping isn't calculated, but taken as 0.1 eV. The transitions between bands are smeared by 0.1 eV, and their lifetimes, which would smooth peaks and dips, are left out.", "A reflectance is a flat surface's at normal incidence, and the colour is that of its mirror reflection in daylight. They and ε are means over polarisations. The film is free-standing and has that mean ε, and the sunlight is AM1.5G. The sphere is far smaller than the wavelength, and a value for a range is a mean over photon energy.", "r²SCAN puts the filled d bands of Cu and Ag too high, so any transitions from them begin too low, in a true metal by some tenths of an eV.", "The lowest plasmon is taken as the first energy at which ε₁ rises through zero with an ε₂ under 2, or under 5 if that zero is sharp."], "caution": "The crystal's structure or ground state is in some doubt; see the notes after the results.", "values": {"unscreened_plasma_energy_of_free_electrons_eV": 8.54, "least_unscreened_plasma_energy_over_polarisations_eV": 8.39, "polarisation_of_plasmon_and_onset": "none, as they are those of the mean ε", "lowest_plasmon_eV": null, "interband_onset_eV": null, "reflectance_percent": {"450 nm": 65, "550 nm": 83, "633 nm": 93, "650 nm": 94}, "permittivity_at_633_nm": {"ε1": -15, "ε2": 2.1}, "interband_ε2": {"0.5 eV": 24, "0.75 eV": 9.0, "1 eV": 3.4, "1.25 eV": 1.8, "1.5 eV": 1.0, "2 eV": 1.3, "3 eV": 3.4, "5 eV": 3.9}, "plasmonic_quality_−ε1/ε2_at_633_nm": 7.0, "colour_CIELAB": {"L*": 93, "a*": 1, "b*": 15, "C*": 15}, "sunlight_absorbed_by_an_opaque_piece_percent": 13, "daylight_through_a_10_nm_film_percent": 56, "width_of_hyperbolic_range_eV": 0.0, "absorption_of_a_small_sphere_in_water_um2_per_um3": {"400 to 700 nm": 40, "700 to 1350 nm": 0.53}, "mean_interband_ε2_from_800_to_2500_nm": 6.0}, "structure": {"cell": {"a": 9.554, "b": 2.866, "c": 9.552, "beta": 104.38}, "sites": [["Cu", "4i", 0.1474, 0, 0.4395], ["Ag", "4i", 0.1193, 0, 0.9311], ["Ag", "4i", 0.3581, 0, 0.7987], ["Ag", "4i", 0.4034, 0, 0.3418]], "relaxed_in": "r²SCAN", "starting_structure": "a calculated one from the Open Quantum Materials Database"}, "ground_state": {"method": "r²SCAN", "program": "dft", "energy_above_hull_meV_per_atom": 57, "magnetic_order": "none"}, "notes_on_the_results": {"notes": ["The free electrons' plasma energy is 8.54 eV (8.6 along b, 8.6 nearly perpendicular to the bc plane and 8.4 at 7° from c). The mean ε₁ first rises through zero at 7.31 eV, but with an ε₂ of 2.1 that is too damped to count as a plasmon. With such a loss a zero counts only if its width is under a fifth of its energy, and this one's width is 6.27 eV. The mean ε has no plasmon up to 23 eV.", "Up to 8 eV, the mean ε₂ of the transitions between bands has a local peak of 5.6 at 4.1 eV. It is already over 1 at 0.3 eV, the lowest energy that is looked at, so no onset is given. But it falls under 1 higher up. Counting only energies below 5 eV, it stays there longest from 1.52 eV, and that stretch ends at 1.90 eV.", "Between 0.5 and 5 eV, a small sphere of it in water absorbs with its most prominent peak at 3.07 eV, where its cross-section for each volume is 91 μm² per μm³ and ε is −3.3 + 3.2i for the polarisation that absorbs most. The sphere's plasmon needs ε₁ near −3.5 and a small ε₂.", "From 3.85 eV to 3.99 eV, ε₁ is negative for one polarisation and positive for another, and that is the widest of several such stretches. But to count as hyperbolic it has to be larger in size than ε₂ in both, and no such range is 0.05 eV wide. Within that stretch it comes nearest at 3.92 eV, where ε is −0.30 + 5.6i at 5° from c and 0.13 + 4.8i along b.", "The remaining notes are on the crystal's structure and ground state.", "Another structure of this formula, one from OQMD in space group P4/nmm, lies 14 meV per atom below the crystal."]}, "run_times": {"this_property": ["r²SCAN single point with independent-particle optics (8 atoms, 540 k-points, 118 bands, k·p interpolation between the k-points): 4.4 min on 4 vCPUs (Intel Xeon)."]}}